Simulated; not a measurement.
{"formula": "CaCu2Zn10", "space_group": "Fmmm", "property": "optical response and colour of a metal", "method": {"name": "r²SCAN", "program": "dft", "known_error": "In our tests on 21 metals, its reflectance near 633 nm missed the measured one by 4 percentage points in the median, but by 19 to 28 in copper, TiN and AuAl₂, and in an earlier test by 38 in VN."}, "notes": ["The spectrum is that of independent particles, without local fields or spin–orbit coupling. The free electrons' damping isn't calculated, but taken as 0.1 eV. The transitions between bands are smeared by 0.1 eV, and their lifetimes, which would smooth peaks and dips, are left out.", "A reflectance is a flat surface's at normal incidence, and the colour is that of its mirror reflection in daylight. They and ε are means over polarisations. The film is free-standing and has that mean ε, and the sunlight is AM1.5G. The sphere is far smaller than the wavelength, and a value for a range is a mean over photon energy.", "The lowest plasmon is taken as the first energy at which ε₁ rises through zero with an ε₂ under 2, or under 5 if that zero is sharp. The strongest peak of energy loss can lie far higher. Over 8 eV ε₁ often grazes zero, so the plasmon can be many eV wide, and another zero could have counted. Its energy hasn't been tested against measurement."], "structure": {"cell": {"a": 4.974, "b": 12.454, "c": 12.466}, "sites": [["Ca", "4a", 0, 0, 0], ["Cu", "8e", 0.25, 0.25, 0], ["Zn", "8d", 0.25, 0, 0.25], ["Zn", "16m", 0, 0.1131, 0.3917], ["Zn", "16m", 0, 0.1795, 0.1723]], "relaxed_in": "r²SCAN", "starting_structure": "a calculated one from the Alexandria database"}, "values": {"unscreened_plasma_energy_of_free_electrons_eV": 5.99, "least_unscreened_plasma_energy_over_polarisations_eV": 5.64, "polarisation_of_plasmon_and_onset": "along a", "lowest_plasmon_eV": 11.92, "interband_onset_eV": null, "reflectance_percent": {"450 nm": 68, "550 nm": 71, "633 nm": 73, "650 nm": 73}, "permittivity_at_633_nm": {"ε1": -16, "ε2": 22}, "interband_ε2": {"0.5 eV": 150, "0.75 eV": 74, "1 eV": 49, "1.25 eV": 29, "1.5 eV": 24, "2 eV": 21, "3 eV": 12, "5 eV": 4.6}, "plasmonic_quality_−ε1/ε2_at_633_nm": 0.75, "colour_CIELAB": {"L*": 87, "a*": 1, "b*": 2, "C*": 2}, "sunlight_absorbed_by_an_opaque_piece_percent": 24, "daylight_through_a_10_nm_film_percent": 19, "width_of_hyperbolic_range_eV": 0.0, "absorption_of_a_small_sphere_in_water_um2_per_um3": {"400 to 700 nm": 12, "700 to 1350 nm": 2.8}, "mean_interband_ε2_from_800_to_2500_nm": 56}, "ground_state": {"method": "r²SCAN", "program": "dft", "energy_above_hull_meV_per_atom": 44, "magnetic_order": "none"}, "notes_on_the_results": {"notes": ["The free electrons' plasma energy is 5.99 eV (6.5 along a, 5.6 along b and 5.8 along c). The plasmon is given for light polarised along a, where the crystal conducts best. With the transitions between bands, the lowest plasmon lies at 11.92 eV, where that polarisation's ε₁ rises through zero and ε₂, with the free electrons' part, is 0.90.", "For light polarised along a, the ε₂ of the transitions between bands is already over 1 at 0.3 eV, the lowest energy that is looked at, so no onset is given. A clear window, in which it stays under 1 just above the plasmon, is looked for only where the plasmon lies under 5 eV.", "At 633 nm, by axis, ε is −20 + 13i along a, −14 + 27i along b and −14 + 25i along c. Depending on the polarisation, it reflects 80% along a, 69% along b and 69% along c, a contrast of 11 points.", "The absorption of a small sphere of it in water has no strong, clear peak between 0.5 and 5 eV, but rises to 104 μm² per μm³ by 5 eV. The sphere's plasmon needs ε₁ near −3.5 and a small ε₂."]}, "run_times": {"this_property": ["r²SCAN single point with independent-particle optics (13 atoms, 375 k-points, 153 bands, k·p interpolation between the k-points): 3.1 min on 4 vCPUs (AMD EPYC)."]}}